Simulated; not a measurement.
{"formula": "Rb3Cu2AuCl8", "space_group": "P-3m1", "property": "band gap", "method": {"name": "HSE06, without phonons or spin–orbit coupling, but for the values that name the coupling", "program": "dft", "known_error": "In our tests HSE06 closed several narrow gaps, of up to 0.3 eV, and an optical one of 0.75 eV. A zero can also be false where the real crystal has a lower symmetry."}, "notes": ["The calculation keeps the crystal's symmetry, so it could miss a gap that needs orbitals or charges to order, or atoms to pair.", "The remaining notes are on the crystal's structure and ground state.", "r²SCAN binds monovalent Cu in halides too weakly against divalent Cu and the metal, by 0.3 to 0.5 eV for each Cu atom in our tests against measurement. So it makes the real CuCl, CuBr and CuI unstable, and halides with less Cu too stable."], "values": {"band_gap_eV": 0.0, "band_gap_with_spin_orbit_eV": 0.0}, "structure": {"cell": {"a": 6.893, "c": 9.136}, "sites": [["Rb", "1a", 0, 0, 0], ["Rb", "2d", "1/3", "2/3", 0.3782], ["Cu", "2d", "1/3", "2/3", 0.8034], ["Au", "1b", 0, 0, 0.5], ["Cl", "2d", "1/3", "2/3", 0.0392], ["Cl", "6i", 0.1682, 0.8318, 0.6751]], "relaxed_in": "r²SCAN+rVV10", "starting_structure": "a calculated one from the Alexandria database"}, "ground_state": {"method": "r²SCAN+rVV10", "program": "dft", "energy_above_hull_meV_per_atom": 90, "band_gap_eV": 0.0, "band_gap_with_spin_orbit_eV": 0.0, "magnetic_order": "none"}, "notes_on_the_results": {"notes": ["When HSE06 is made self-consistent with spin–orbit coupling, there is still no gap.", "The remaining notes are on the crystal's structure and ground state.", "The ground state's Fermi level lies about 0.2 eV below a gap of about 2.0 eV, with 2 holes between them for every 14 atoms."]}, "run_times": {"this_property": ["HSE06 single point with band energies (14 atoms, 48 k-points, bands at 6 k-points): 1.7 min on 16 vCPUs (Intel Xeon).", "HSE06 single point (14 atoms, 48 k-points): 24 s on 16 vCPUs (Intel Xeon).", "r²SCAN+SOC single point with band energies (14 atoms, 100 k-points, with a search for the band edges over many further k-points): 26 s on 16 vCPUs (Intel Xeon).", "HSE06+SOC single point with band energies (14 atoms, 48 k-points, bands at 2 k-points): 5.0 min on 32 vCPUs (Intel Xeon).", "r²SCAN single point (14 atoms, 36 k-points): 17 s on 4 vCPUs (Intel Xeon).", "r²SCAN single point (14 atoms, 288 k-points): 5 s on 16 vCPUs (AMD EPYC).", "r²SCAN single point with band energies (14 atoms, 144 k-points, bands at 104 k-points): 22 s on 16 vCPUs (Intel Xeon).", "Together these used 3.5 vCPU-hours."]}}